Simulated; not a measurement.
{"formula": "K6Pd3Br4Cl8", "space_group": "Amm2", "property": "relaxed structure and formation energy", "method": {"name": "r²SCAN+rVV10", "program": "dft"}, "notes": ["A learned potential took the relaxation's first steps, and DFT finished it. No distortion of lower symmetry was looked for, except any that an order of spins or orbitals brings, so the crystal may be unstable against one.", "The hull is built from a list of measured and predicted phases of these elements, in the same method. Most of those were relaxed by a learned potential and then loosely by DFT, which in a few left the potential's cell as it was.", "In our tests the cohesive energies of 22 transition metals missed by 0.4 eV per atom on average, and a compound carries its elements' errors in proportion.", "A label such as K1 counts that element's sites, in the structure's order.", "The formation energy is relative to bcc K, fcc Pd (ferromagnetic in r²SCAN+rVV10, unlike the real metal; the moments lower that metal by about 10 meV per Pd atom), solid Br₂ and Cl₂ molecules.", "Our list of phases has no other structure of this formula, so none was compared.", "The relaxed crystal is itself among the listed phases, one from the Materials Project.", "In our tests on compounds of Rh, Ir, Pd, Pt or Au with oxygen or a halogen, the gap in r²SCAN+rVV10 was typically 30 to 50% narrower than HSE06's, which may itself be too wide."], "structure": {"cell": {"a": 4.079, "b": 31.262, "c": 9.664}, "sites": [["K", "4d", 0, 0.084, 0.001], ["K", "4d", 0, 0.0862, 0.5], ["K", "4d", 0, 0.2452, 0.4931], ["Pd", "2b", 0.5, 0, 0.2514], ["Pd", "4e", 0.5, 0.1675, 0.7482], ["Br", "2b", 0.5, 0, -0.003], ["Br", "2b", 0.5, 0, 0.5051], ["Br", "4e", 0.5, 0.1686, 1.0006], ["Cl", "4e", 0.5, 0.0742, 0.2512], ["Cl", "4e", 0.5, 0.0935, 0.7508], ["Cl", "4e", 0.5, 0.1663, 0.5065], ["Cl", "4e", 0.5, 0.2415, 0.745]], "relaxed_in": "r²SCAN+rVV10", "before_relaxation": {"source": "a calculated one from the Materials Project", "space_group": "Amm2", "cell": {"a": 4.273, "b": 31.354, "c": 10.202}, "sites": [["K", "4d", 0, 0.0833, 0], ["K", "4d", 0, 0.0861, 0.5002], ["K", "4d", 0, 0.2468, 0.4998], ["Pd", "2b", 0.5, 0, 0.2509], ["Pd", "4e", 0.5, 0.1669, 0.7479], ["Br", "2b", 0.5, 0, 0.0074], ["Br", "2b", 0.5, 0, 0.4934], ["Br", "4e", 0.5, 0.1672, 0.9901], ["Cl", "4e", 0.5, 0.0746, 0.251], ["Cl", "4e", 0.5, 0.0925, 0.7481], ["Cl", "4e", 0.5, 0.1668, 0.5173], ["Cl", "4e", 0.5, 0.2415, 0.7484]]}}, "values": {"formation_energy_eV_per_atom": -1.546, "energy_above_hull_meV_per_atom": 1, "cohesive_energy_eV_per_atom": 3.23, "band_gap_eV": 1.37, "gap_is_direct": true, "least_direct_gap_eV": 1.37, "density_g_per_cm3": 3.12, "volume_Å3_per_atom": 29.34, "magnetic_order": "none", "dimensions_of_bonding": 3, "is_polar": true, "nearest_neighbours_Å": {"Pd–Cl": 2.31, "Pd–Br": 2.44, "K–Cl": 3.17}, "neighbours": {"K1": "4 Cl at 3.18 Å and 4 Br (2 at 3.32 and 2 at 3.34 Å) [KCl₄Br₄ cube]", "K2 and K3": "6 Cl at 3.17 to 3.23 Å and 2 Br at 3.38 Å [KCl₆Br₂ cube]", "Pd1": "2 Cl at 2.32 Å and 2 Br at 2.45 and 2.46 Å [PdCl₂Br₂ square]", "Pd2": "3 Cl (1 at 2.31, 1 at 2.32 and 1 at 2.34 Å) and 1 Br at 2.44 Å [PdCl₃Br square]", "Br1, Br2 and Br3": "1 Pd at 2.44 to 2.46 Å and 4 K at 3.32 to 3.38 Å", "Cl1, Cl2, Cl3 and Cl4": "1 Pd at 2.31 to 2.34 Å and 4 K at 3.17 to 3.23 Å"}, "lowest_mixture_of_other_formulas": [{"formula": "K2PdBr2Cl2", "space_group": "Cmmm", "share_of_atoms": 0.667, "formation_energy_eV_per_atom": -1.492, "structure_is_from": "OQMD"}, {"formula": "K2PdCl4", "space_group": "P4/mmm", "share_of_atoms": 0.333, "formation_energy_eV_per_atom": -1.659, "structure_is_from": "the Materials Project"}], "energy_above_that_mixture_meV_per_atom": 1}, "notes_on_the_results": {"notes": ["No moments survive from a start with parallel spins.", "The band gap is direct, at the zone-boundary point k = (0, 1, 0). Here k is in the reciprocal axes of the conventional cell."], "on_the_method": {"known_error": "On compounds with a large volume per atom in our tests, it missed measured formation enthalpies by 0.06 eV per atom and volumes by 1.7% on average. Its competing phases and elements may have used any of our builds. Put on one zero, their energies agreed within 0.13 meV per atom in nine of ten, but about one magnetic run in fifty ended in another state."}}, "run_times": {"relaxation_and_ground_state": ["The learned potential PET-MAD, first guess at the structure, which DFT may not use (21 atoms): 14 s on 4 vCPUs (Intel Xeon).", "r²SCAN+rVV10 single point, 2 runs (21 atoms): 26 s (64 k-points) and 28 s (18 k-points, spin-polarised) on 4 vCPUs.", "r²SCAN+rVV10 relaxation (21 atoms, 18 k-points, 5 steps): 17 s on 16 vCPUs (AMD EPYC).", "r²SCAN+rVV10 single point with band energies, 2 runs (21 atoms, 18 k-points): 19 s (bands at 4 k-points) and 39 s (bands at 36 k-points) on 4 vCPUs (AMD EPYC).", "Together these used 13 vCPU-minutes."]}}